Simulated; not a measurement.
{"formula": "Li2InNpO6", "space_group": "R3", "property": "Bader charges", "method": {"name": "r²SCAN, with Bader's analysis of the density", "program": "our DFT code", "known_error": "In our tests on over 100 crystals, our DFT code's and VASP's mean charges of an element differed by 0.01 e in the median, and by about 0.3 e at most, in perchlorates, where our DFT code's match a calculation with all the electrons."}, "notes": ["A Bader charge is not an oxidation state: in a salt it's usually smaller, and in an alloy it also counts how the atoms share the space.", "Our own script averages the atoms' charges, and gives any maximum of the density on a bond between two like atoms of a non-metal or metalloid to those atoms.", "The values leave out spin–orbit coupling.", "The remaining notes are on the crystal's structure and ground state.", "Where empty 5f levels set the gap, that in r²SCAN can be far narrower than a hybrid functional's, and we haven't tested it against measurement.", "With spin–orbit coupling a gap in r²SCAN is usually too narrow, so it needn't be nearer the real one than the gap without."], "values": {"mean_charges_e": {"Li": 0.91, "In": 2.03, "Np": 2.95, "O": -1.13}, "mean_basin_volumes_Å3": {"Li": 3.1, "In": 11.6, "Np": 13.1, "O": 14.2}}, "structure": {"cell": {"a": 5.287, "c": 14.378}, "sites": [["Li", "3a", 0, 0, 0], ["Li", "3a", 0, 0, 0.487], ["In", "3a", 0, 0, 0.2109], ["Np", "3a", 0, 0, 0.7066], ["O", "9b", 0.0267, 0.3346, 0.7814], ["O", "9b", 0.0342, 0.6735, 0.2883]], "relaxed_in": "r²SCAN", "starting_structure": "a calculated one from the Alexandria database"}, "ground_state": {"method": "r²SCAN", "program": "our DFT code", "energy_above_hull_meV_per_atom": 77, "magnetic_order": "none"}, "run_times": {"this_property": ["Our DFT code, r²SCAN single point with Bader charges (10 atoms, 7×7×7 k-mesh): 33 s on 4 vCPUs (Intel Xeon)."]}}